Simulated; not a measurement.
{"formula": "Sr3CePu2N6", "space_group": "C2/m", "property": "magnetic ordering temperature, exchange couplings and magnons", "method": {"name": "r²SCAN fit to collinear orders' energies, with a classical Monte Carlo", "program": "The DFT code and UppASD 6.0.2", "known_error": "Our tests had too few crystals with such spins to give its error."}, "notes": ["The couplings are from the energies of collinear orders, with the relaxed crystal held. 19 runs were made, in cells of up to 24 atoms. The k-meshes have 48 to 96 points.", "The Curie–Weiss temperature is much rougher than an ordering temperature, and can have the wrong sign where couplings compete.", "With the same couplings, quantum spins S would have mean-field and Curie–Weiss temperatures (S + 1)/S times as large as these classical ones.", "The remaining notes are on the crystal's structure and ground state.", "A partly filled 5f shell has several states in r²SCAN, and a calculation can end in one that is up to 0.1 eV per atom above the lowest, with another gap and another ranking of the magnetic orders.", "r²SCAN puts the filled 5f levels of plutonium too high and the empty ones too low, so the real gap may be much wider than r²SCAN's.", "With spin–orbit coupling a gap in r²SCAN is usually too narrow, so it needn't be nearer the real one than the gap without.", "r²SCAN can choose the wrong magnetic order, or give one to a crystal that really has none."], "caution": "Some of these results are doubtful; see the notes after them.", "structure": {"cell": {"a": 15.852, "b": 3.599, "c": 7.247, "beta": 103.63}, "sites": [["Sr", "2a", 0, 0, 0], ["Sr", "4i", 0.3323, 0, 0.6678], ["Ce", "2c", 0, 0, 0.5], ["Pu", "4i", 0.3328, 0, 0.1658], ["N", "4i", 0.1592, 0, 0.614], ["N", "4i", 0.1773, 0, 0.0545], ["N", "4i", 0.489, 0, 0.2727]], "relaxed_in": "r²SCAN", "starting_structure": "a calculated one from the Alexandria database"}, "values": {"curie_temperature_K": null}, "ground_state": {"method": "r²SCAN", "program": "dft", "energy_above_hull_meV_per_atom": 9, "magnetic_order": "ferromagnetic"}, "notes_on_the_results": {"notes": ["Because of the f moments of Pu, none of the figures below is given as a value.", "They are fitted to E = −Σ J e·e over pairs of unit vectors, so a positive J favours parallel spins. There are 7 couplings, out to 7.2 Å, which take in those of longer bonds. Of the couplings, 5 are too small to tell from none, and taken as none. The fit has no separate term for 2 bonds within that reach, the shortest at 6.23 Å, so their couplings are either missing or taken in by others. The model lacks a coupling between spins two steps apart along a row of neighbours, at 7.2 Å, which no order in a merely doubled cell can show. The fit misses the energies by 2.8 meV per spin, where those energies span 73 meV per spin. So large a misfit could hide weak couplings that matter, so the results are rough. The spins are Pu 4.0 μB, by the orders' net moments. Spin–orbit coupling is left out, and the functional describes the f moments of Pu badly, so what follows may be far from the truth.", "The chief couplings in meV, each with the first atom's number of such neighbours: Pu–Pu +29.4 (2 at 3.60 Å), +20.4 (2 at 3.60 Å).", "All of one atom's couplings add up to: Pu +99.5 meV.", "In the model this order is stable against every small turn, so no spiral, canting or other order lies lower. But the coupling that the model lacks, two steps along a row, can turn such an order into a spiral, and usually lowers the ordering temperature. So a spiral isn't ruled out for the crystal.", "In a classical Monte Carlo (UppASD) it orders at 15 K, against 385 K in mean field. Its couplings of over a twentieth of the strongest join the spins only into chains. The Monte Carlo's figure then rests on what little holds the order together, and on the shape of the sample that was simulated, so it isn't given as a value. Whether and where the real crystal orders would also depend on quantum fluctuations and on the anisotropy, which is left out. The Curie–Weiss temperature is +385 K for these classical spins.", "Magnons, by UppASD's linear spin-wave theory without anisotropy: their band is 75 meV wide, and some spins twist almost freely, at least in one direction, so no stiffness is given for the long waves.", "The remaining notes are on the crystal's structure and ground state.", "The ground state's moments on plutonium are the spins alone, without the orbital moments that spin–orbit coupling brings. The real moments on plutonium, and their order, may be quite different, or they may vanish."]}, "run_times": {"this_property": ["r²SCAN single point, 2 runs (12 atoms, 96 k-points, spin-polarised): 3.3 to 6.0 min each on 4 vCPUs (Intel Xeon).", "r²SCAN single point, 17 runs (24 atoms, spin-polarised): from 41 s (54 k-points) to 16 min (48 k-points) on 16 vCPUs (Intel Xeon), summing to 86 min.", "UppASD, classical Heisenberg Monte Carlo temperature scan with the model's ground state and spin waves (2 spins and 4 couplings per cell, supercells of some thousands of spins): 22 s on 16 vCPUs (AMD EPYC).", "Together these used 24 vCPU-hours."]}}